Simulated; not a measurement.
{"formula": "AsTe2", "space_group": "P-3m1", "property": "orbital make-up of the electronic states", "method": {"name": "r²SCAN+rVV10, with Löwdin's projections of the states", "program": "our DFT code", "known_error": "In our tests on 61 crystals, our DFT code and VASP agreed within 0.05 eV on a centre and 1 point on a share nine times in ten, but another choice of orbitals often changes a share by 10 to 60% of itself, and typically moves a centre by 0.1 eV, or by 0.3 for an early metal's d and 0.7 for a metal's p."}, "notes": ["Our DFT code projects the states on free atoms' orbitals, made orthogonal by Löwdin's method, and our own script averages over energy, so counts and shares are approximate.", "A shell's centre is the mean energy of the middle 80% of its filled states, over all its element's atoms, and its marks are the means around their 10% and 90% points. Its count includes its share of the bonds, so a formally empty shell has one too.", "Energies are from the Fermi level, and states are counted down to −17 eV. A shell may have gaps between its marks, so its centre is a mean and needn't be a level. Weight in a distant band can pull a mark far out, and the centre too.", "Densities of states are of both spins, and are converged to about 5%, except beside narrow peaks and in dips. Those at the Fermi level are averaged over about 0.1 eV, so beside a steep edge they take in its tail.", "The rest of the states lies in shells that aren't named, such as most elements' outer s, or in no orbital, as between the atoms.", "These states are calculated without spin–orbit coupling, which would split Te 5p."], "structure": {"cell": {"a": 4.197, "c": 5.42}, "sites": [["As", "1a", 0, 0, 0], ["Te", "2d", "1/3", "2/3", 0.3025]], "relaxed_in": "r²SCAN+rVV10", "starting_structure": "a calculated one from the Alexandria database"}, "values": {"filled_shells": {"As 4s": {"electrons_per_atom": 1.9, "centre_eV": -10.75, "lower_mark_eV": -13.5, "upper_mark_eV": -4.0}, "As 4p": {"electrons_per_atom": 3.2, "centre_eV": -3.78, "lower_mark_eV": -8.9, "upper_mark_eV": -1.1}, "Te 5s": {"electrons_per_atom": 1.9, "centre_eV": -11.41, "lower_mark_eV": -13.4, "upper_mark_eV": -6.5}, "Te 5p": {"electrons_per_atom": 4.0, "centre_eV": -3.18, "lower_mark_eV": -7.1, "upper_mark_eV": -0.6}}, "states_at_the_fermi_level_per_eV_per_atom": 0.58, "mean_states_per_eV_per_atom_in_ranges_from_the_fermi_level": {"−1.5 to 0 eV": 0.56, "−0.3 to 0 eV": 0.59, "0 to 0.3 eV": 0.59, "0 to 1.5 eV": 0.37}, "shares_at_the_fermi_level_percent": {"Te 5p": 76, "As 4p": 13, "As 4s": 5, "Te 5s": 4, "the rest": 3}, "states_at_the_fermi_level_per_eV_per_atom_of_its_element": {"As 4s": 0.087, "As 4p": 0.22, "Te 5s": 0.03, "Te 5p": 0.65}}, "ground_state": {"method": "r²SCAN+rVV10", "program": "our DFT code", "energy_above_hull_meV_per_atom": 86, "magnetic_order": "none"}, "notes_on_the_results": {"notes": ["Within 1.5 eV of the Fermi level the density of states, per eV and atom and averaged over about 0.1 eV, is highest (0.61) at +0.05 eV. Within 1.5 eV of the Fermi level it is lowest (0.14) at +0.85 eV.", "The remaining notes are on the crystal's structure and ground state.", "Another structure of this formula, one built by analogy with a form of AsS₂, in space group P2_1, whose strongest bonds, judged by their lengths, form chains, lies 38 meV per atom below the crystal."]}, "run_times": {"this_property": ["Our DFT code, r²SCAN+rVV10 single point with density of states (3 atoms, 700 k-points, 3,888-point k-mesh for the density of states): 20 s on 4 vCPUs (AMD EPYC)."]}}